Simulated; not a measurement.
{"material": "amorphous SiO₂/largely crystalline HfO₂ with an oxide layer of 75% Ac and 25% Sr", "family": "dipole layers between amorphous silica and largely crystalline hafnia", "design": {"dopant": "Ac", "codopant": "Sr", "share": 25}, "added_cations_1e14_per_cm2": {"Ac": 5.44, "Sr": 1.81}, "method": "Learned potentials made this structure. NEP89 quenched the two films, and PET-MAD relaxed them, and then, with every mass set to 25 u, melted the middle of the stack at 5000 K, held it at 3200 K for 4.5 ps, cooled it to 1400 K in 9 ps and then to 100 K, and relaxed it. r²SCAN at 500 eV (PAW, Γ point, dipole correction) then relaxed it for up to 12 steps, towards 0.12 eV/Å. Atoms tagged 0 stayed where the potentials put them, and those tagged 2 moved as one body. The undoped stacks' and crystalline oxides' values were calculated beforehand in the DFT code, with the same PAW files. A threshold shift is the vacuum step of a blank, which is the same stack with a layer of HfO₂, less this stack's.", "check_against_measurements": "This method missed its check: for six elements, differences between mean shifts were 0.32 V off, where 0.25 was allowed and predicting no change gives 0.44. That supports a large change's direction, and not its size. The other quantities are unchecked. No measured shift was compared for Ac. Measured with Sr alone, in other stacks: the most negative of five caps of unknown dose (Kirsch et al., Applied Physics Letters, 2008), whose shifts were 0.25 to 0.6 V in size (Sivasubramani et al., VLSI Symposium 2007).", "limits": "There is no silicon channel, gate metal or fixed charge, and the layer was put at the interface by hand. The potentials have no explicit long-range electrostatics. PET-MAD's energies favour large dipoles more than r²SCAN's do, so it probably exaggerates differences between layers. The slab's free faces can set its gap. The melt's height is fixed by an assumed volume for each oxide, which the added thickness mostly repeats.", "note": "This is one small glass. Its step scatters from glass to glass by 0.6 to 1.2 V, depending on the layer, so only the mean of many is a prediction. A state's shares are as the DFT code divides it among the atoms, and another division would give other shares.", "zero_of_the_shifts": "The blank only adds HfO₂ to HfO₂, which should shift nothing, yet its vacuum step lies 0.26 ± 0.05 V from that of the stack with no layer, for an unknown cause. So the zero of these shifts is unsure by about that much, and those from the blank were mostly more negative than the measured ones.", "threshold_shift_of_all_cells_V": {"mean": -0.721, "standard_error": 0.079, "cells": 128, "mean_from_the_stack_with_no_layer": -0.456}, "r2SCAN": {"vacuum_step_hafnia_less_silica_eV": -0.942, "slab_gap_eV": 4.29, "highest_filled_state_shares": {"O": 0.95, "Si": 0.0, "Hf": 0.04, "Ac": 0.0, "Sr": 0.0}, "lowest_empty_state_shares": {"O": 0.56, "Si": 0.06, "Hf": 0.06, "Ac": 0.32, "Sr": 0.01}, "threshold_shift_V": -0.964, "largest_force_left_eV_per_angstrom": 0.067, "dopants": {"Ac": {"effective_coordination_number": 5.96, "oxygen_bond_angstrom": 2.552, "share_of_its_oxygens_on_Si": 0.52, "share_of_its_oxygens_on_Hf": 0.52}, "Sr": {"effective_coordination_number": 6.19, "oxygen_bond_angstrom": 2.628, "share_of_its_oxygens_on_Si": 0.4, "share_of_its_oxygens_on_Hf": 0.6}}, "Si_O_Si_bridges": 41, "oxygens_on_one_Si": 14, "O_O_bonds": 0}, "structure_from_the_learned_potentials": {"cell_angstrom": [10.5, 10.5, 30.0], "elements": "O O O O O Si O Si O O O O Si O Si O Si O Si O O O O Si O Si Si Si O Si O O O Si O Si Si O Si Si O O Si O O Si O Si O O O O O O O Si Si O O O O Si O O O O O O Si O O Si O Hf O O O O Hf Hf O O Hf O O Hf O O Hf O Hf O O O O O Hf O Hf O O O O O O O Hf O O O Hf Hf Hf O O Hf O Hf Hf O O O Hf Hf Hf O O O O O O Hf Hf Hf O O Hf O O O O O O Hf Ac O Ac O Sr Ac O O Ac O Sr Ac O Ac O O O O O", "tags": "0001011101010110011000000001011011100000001011011100110001011111101111011222212112112211212122221211222212212112211212122211112221121112111112121111111111111111111", "positions_angstrom": [[1.98, 3.914, 8.126], [7.871, 2.614, 8.244], [5.545, 5.747, 6.748], [4.734, 7.67, 10.372], [4.013, 0.08, 6.168], [4.712, 2.64, 12.348], [5.958, 4.994, 10.663], [2.456, 2.75, 14.419], [9.98, 6.447, 5.366], [1.43, 2.372, 13.137], [4.756, 4.007, 8.516], [8.732, 1.29, 10.638], [0.583, 4.335, 8.856], [6.731, 9.187, 10.462], [3.816, 10.152, 12.18], [0.914, 9.46, 9.106], [7.845, 2.907, 6.629], [4.136, 6.443, 12.68], [2.106, 10.479, 9.691], [8.814, 4.104, 6.108], [8.344, 1.584, 5.794], [6.611, 7.559, 8.425], [1.002, 4.284, 5.712], [5.262, 9.753, 6.784], [1.362, 9.98, 6.592], [8.335, 0.04, 6.316], [10.143, 5.045, 6.207], [1.287, 1.011, 12.28], [5.351, 8.254, 6.161], [0.104, 7.388, 16.389], [1.49, 1.138, 10.691], [2.798, 0.661, 8.42], [3.916, 3.081, 13.708], [8.779, 0.882, 12.254], [6.244, 3.147, 12.459], [9.176, 7.733, 6.005], [5.084, 4.227, 6.946], [10.095, 8.07, 7.301], [2.203, 3.553, 6.538], [0.196, 9.522, 7.657], [6.27, 3.27, 6.378], [4.989, 9.603, 8.371], [0.726, 6.355, 11.305], [9.394, 0.018, 7.571], [10.353, 0.297, 12.491], [4.567, 4.399, 10.035], [2.123, 1.965, 6.233], [7.086, 4.331, 11.643], [7.974, 10.084, 12.85], [8.24, 3.767, 10.64], [6.756, 10.362, 6.655], [8.835, 9.25, 5.387], [7.702, 5.392, 12.669], [4.69, 9.072, 12.906], [10.26, 2.956, 9.028], [2.582, 0.539, 6.82], [6.294, 7.138, 6.878], [3.291, 9.88, 10.649], [7.734, 7.048, 6.197], [2.064, 7.378, 11.177], [0.923, 5.851, 12.844], [3.611, 6.784, 11.194], [1.422, 6.626, 16.998], [9.956, 7.353, 11.41], [2.454, 1.651, 15.591], [10.331, 5.324, 7.809], [4.1, 3.133, 10.948], [3.428, 5.498, 10.22], [8.764, 2.597, 9.621], [9.964, 6.699, 15.06], [3.7, 4.014, 6.13], [5.744, 8.568, 9.388], [7.072, 2.18, 19.024], [1.823, 7.344, 23.106], [5.321, 0.661, 24.634], [0.073, 0.975, 22.807], [5.32, 3.468, 24.572], [5.368, 2.211, 21.008], [8.824, 2.094, 23.101], [8.695, 9.756, 17.542], [2.108, 4.52, 19.948], [1.821, 0.662, 24.629], [3.581, 3.258, 20.466], [9.591, 3.749, 16.159], [5.324, 8.722, 24.58], [5.324, 7.346, 23.11], [0.71, 8.785, 15.753], [2.106, 7.323, 20.726], [3.574, 10.01, 24.205], [5.59, 6.299, 16.477], [0.075, 10.012, 24.203], [1.898, 4.149, 14.982], [3.572, 0.976, 22.814], [8.823, 5.909, 24.631], [5.318, 5.908, 24.633], [7.077, 8.754, 22.628], [8.329, 2.955, 17.428], [0.073, 6.228, 22.812], [5.544, 4.741, 17.75], [5.066, 10.267, 17.62], [1.821, 5.908, 24.627], [3.572, 6.229, 22.811], [1.819, 3.469, 24.566], [7.072, 6.229, 22.818], [3.946, 8.388, 15.902], [3.566, 3.498, 22.616], [0.07, 4.758, 24.196], [3.746, 2.098, 18.836], [0.072, 8.749, 22.625], [5.333, 7.524, 21.025], [2.207, 6.271, 18.923], [3.569, 4.758, 24.198], [5.322, 2.094, 23.104], [0.129, 5.704, 19.189], [6.367, 3.318, 16.652], [7.074, 10.012, 24.21], [8.724, 4.883, 20.715], [1.822, 2.093, 23.098], [7.158, 3.543, 20.511], [1.826, 8.72, 24.575], [8.822, 3.47, 24.57], [0.068, 3.5, 22.613], [3.612, 8.675, 20.454], [5.599, 8.292, 17.11], [0.008, 3.864, 20.47], [8.911, 2.323, 21.038], [7.071, 3.503, 22.618], [7.073, 0.979, 22.82], [8.824, 8.721, 24.583], [8.645, 7.565, 20.841], [0.072, 10.33, 17.954], [7.071, 4.759, 24.202], [8.735, 6.374, 19.22], [5.42, 1.042, 19.13], [8.133, 10.03, 19.404], [8.828, 0.662, 24.631], [6.928, 8.669, 20.503], [1.667, 2.253, 20.958], [3.709, 7.74, 18.619], [6.938, 7.655, 18.701], [2.402, 10.052, 19.661], [3.582, 8.752, 22.624], [5.336, 10.005, 20.373], [8.824, 7.348, 23.111], [6.684, 7.941, 12.348], [7.173, 9.105, 16.18], [2.49, 10.031, 17.085], [2.321, 10.392, 12.929], [6.849, 0.862, 14.841], [0.273, 8.406, 13.355], [9.498, 7.682, 17.577], [8.312, 1.067, 16.727], [9.77, 4.39, 13.936], [5.268, 4.426, 19.802], [1.444, 3.394, 17.28], [3.494, 6.195, 15.133], [4.667, 1.034, 12.348], [0.149, 0.228, 20.281], [8.648, 2.123, 13.264], [0.688, 5.125, 10.262], [7.58, 4.788, 18.492], [3.476, 5.001, 17.642], [10.052, 2.891, 18.786]]}, "structure_after_r2SCAN": {"cell_angstrom": [10.5, 10.5, 30.0], "elements": "O O O O O Si O Si O O O O Si O Si O Si O Si O O O O Si O Si Si Si O Si O O O Si O Si Si O Si Si O O Si O O Si O Si O O O O O O O Si Si O O O O Si O O O O O O Si O O Si O Hf O O O O Hf Hf O O Hf O O Hf O O Hf O Hf O O O O O Hf O Hf O O O O O O O Hf O O O Hf Hf Hf O O Hf O Hf Hf O O O Hf Hf Hf O O O O O O Hf Hf Hf O O Hf O O O O O O Hf Ac O Ac O Sr Ac O O Ac O Sr Ac O Ac O O O O O", "tags": "0001011101010110011000000001011011100000001011011100110001011111101111011222212112112211212122221211222212212112211212122211112221121112111112121111111111111111111", "positions_angstrom": [[1.98, 3.914, 8.126], [7.871, 2.614, 8.244], [5.545, 5.747, 6.748], [4.706, 7.844, 10.305], [4.013, 0.08, 6.168], [4.484, 2.885, 12.282], [5.87, 5.125, 10.558], [2.253, 2.92, 14.212], [9.98, 6.447, 5.366], [1.364, 2.531, 12.863], [4.756, 4.007, 8.516], [8.627, 1.328, 10.567], [0.583, 4.335, 8.856], [6.798, 9.166, 10.484], [3.66, 10.312, 12.209], [0.914, 9.46, 9.106], [7.845, 2.907, 6.629], [4.057, 6.607, 12.419], [2.08, 10.493, 9.678], [8.814, 4.104, 6.108], [8.344, 1.584, 5.794], [6.611, 7.559, 8.425], [1.002, 4.284, 5.712], [5.262, 9.753, 6.784], [1.362, 9.98, 6.592], [8.335, 0.04, 6.316], [10.143, 5.045, 6.207], [1.162, 1.095, 12.177], [5.351, 8.254, 6.161], [-0.35, 7.478, 15.99], [1.378, 1.148, 10.591], [2.798, 0.661, 8.42], [3.721, 3.422, 13.625], [8.604, 0.997, 12.196], [6.045, 3.264, 12.309], [9.176, 7.733, 6.005], [5.084, 4.227, 6.946], [10.095, 8.07, 7.301], [2.203, 3.553, 6.538], [0.196, 9.522, 7.657], [6.27, 3.27, 6.378], [4.989, 9.603, 8.371], [0.73, 6.444, 11.185], [9.394, 0.018, 7.571], [10.196, 0.535, 12.467], [4.468, 4.553, 9.954], [2.123, 1.965, 6.233], [6.961, 4.406, 11.532], [7.91, 10.133, 12.773], [8.175, 3.835, 10.593], [6.756, 10.362, 6.655], [8.835, 9.25, 5.387], [7.524, 5.476, 12.569], [4.657, 9.383, 12.987], [10.26, 2.956, 9.028], [2.582, 0.539, 6.82], [6.294, 7.138, 6.878], [3.259, 9.958, 10.666], [7.734, 7.048, 6.197], [1.982, 7.505, 10.884], [0.977, 6.122, 12.767], [3.514, 6.958, 10.942], [0.999, 6.776, 16.583], [9.853, 7.25, 11.12], [2.261, 1.775, 15.32], [10.331, 5.324, 7.809], [3.848, 3.394, 10.905], [3.403, 5.724, 9.9], [8.742, 2.645, 9.61], [9.461, 6.766, 14.711], [3.7, 4.014, 6.13], [5.819, 8.625, 9.378], [6.691, 2.251, 18.566], [1.411, 7.46, 22.614], [4.908, 0.777, 24.142], [-0.34, 1.09, 22.315], [4.907, 3.584, 24.08], [4.958, 2.296, 20.522], [8.411, 2.21, 22.609], [8.326, 9.858, 17.026], [1.716, 4.605, 19.465], [1.408, 0.777, 24.137], [3.184, 3.329, 19.975], [9.273, 3.839, 15.823], [4.912, 8.837, 24.088], [4.911, 7.461, 22.618], [0.186, 8.897, 15.357], [1.712, 7.413, 20.263], [3.161, 10.126, 23.713], [5.232, 6.376, 15.985], [-0.338, 10.128, 23.711], [1.515, 4.227, 14.769], [3.16, 1.092, 22.322], [8.411, 6.025, 24.139], [4.906, 6.024, 24.142], [6.664, 8.869, 22.137], [7.936, 3.019, 16.962], [-0.34, 6.344, 22.32], [5.162, 4.838, 17.254], [4.77, 10.386, 17.078], [1.409, 6.024, 24.135], [3.16, 6.344, 22.319], [1.407, 3.584, 24.074], [6.66, 6.345, 22.326], [3.548, 8.474, 15.497], [3.154, 3.614, 22.124], [-0.342, 4.873, 23.704], [3.347, 2.189, 18.336], [-0.34, 8.864, 22.134], [4.911, 7.631, 20.55], [1.826, 6.369, 18.452], [3.156, 4.874, 23.706], [4.909, 2.21, 22.613], [-0.277, 5.783, 18.743], [5.963, 3.365, 16.213], [6.662, 10.127, 23.718], [8.309, 4.971, 20.255], [1.409, 2.209, 22.606], [6.75, 3.635, 20.019], [1.413, 8.835, 24.083], [8.409, 3.586, 24.078], [-0.345, 3.615, 22.121], [3.194, 8.791, 19.972], [5.204, 8.338, 16.634], [-0.394, 3.982, 19.994], [8.486, 2.404, 20.573], [6.658, 3.618, 22.127], [6.66, 1.095, 22.328], [8.412, 8.836, 24.091], [8.229, 7.663, 20.369], [-0.34, 10.459, 17.488], [6.658, 4.875, 23.71], [8.318, 6.452, 18.762], [5.034, 1.136, 18.601], [7.694, 10.088, 18.866], [8.415, 0.778, 24.139], [6.507, 8.749, 19.999], [1.267, 2.359, 20.483], [3.317, 7.875, 18.153], [6.486, 7.666, 18.26], [1.992, 10.162, 19.195], [3.169, 8.868, 22.132], [4.927, 10.096, 19.836], [8.411, 7.463, 22.619], [6.382, 7.865, 12.404], [6.809, 9.096, 15.676], [2.101, 10.097, 16.662], [2.132, 10.465, 12.871], [6.292, 0.84, 14.498], [-0.427, 8.584, 13.028], [9.068, 7.764, 17.19], [7.896, 1.146, 16.245], [9.62, 4.476, 13.631], [4.869, 4.507, 19.319], [1.108, 3.399, 16.988], [2.958, 6.301, 14.68], [4.363, 1.283, 12.356], [-0.318, 0.369, 19.818], [8.339, 2.26, 13.115], [0.747, 5.082, 10.279], [7.182, 4.852, 18.028], [3.087, 5.134, 17.207], [9.645, 2.94, 18.372]]}, "run_times": ["melt and quench of 2 cells with the learned potential PET-MAD, 64 runs (163 atoms): 2,123 to 6,211 s each on 4 vCPUs (AMD EPYC, Intel Xeon).", "r²SCAN relaxation, 128 runs (163 atoms): 343 to 2,501 s each on 16 vCPUs (AMD EPYC, Intel Xeon).", "HSE06 single point, 4 runs (163 atoms): 776 to 2,224 s each on 16 vCPUs (AMD EPYC, Intel Xeon)."]}